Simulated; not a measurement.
{"formula": "La3Rh2PtSn3", "space_group": "P-62m", "property": "electric field gradients and quadrupole couplings", "method": {"name": "r²SCAN", "program": "dft", "known_error": "These runs use's own PAW data, which differ from the ground state's."}, "notes": ["The gradients are for atoms at rest. Vzz is the tensor's principal value of largest size. A coupling is the size of eQVzz/h, for the isotope's tabulated quadrupole moment Q (Stone, IAEA, INDC(NDS)-0833, 2021).", "Spin–orbit coupling is left out, which can move the gradients at and beside Pt and Sn. In our tests it moved some heavy elements' by next to nothing, and Bi's in Bi₂Se₃ by over half.", "We haven't compared a gradient at Pt with measurement, so the known error doesn't cover it."], "caution": "Some of these results are doubtful; see the notes after them.", "structure": {"cell": {"a": 7.579, "c": 4.211}, "sites": [["La", "3f", 0.4171, 0, 0], ["Rh", "2d", "1/3", "2/3", 0.5], ["Pt", "1a", 0, 0, 0], ["Sn", "3g", 0.7501, 0, 0.5]], "relaxed_in": "r²SCAN", "starting_structure": "a calculated one from the Open Quantum Materials Database"}, "values": {"sites": {"La": {"Vzz_1e21_V_per_m2": -8.62, "asymmetry": 0.87, "isotope": "139La", "quadrupole_coupling_size_MHz": 42.9, "highest_NQR_line_MHz": 8.45}, "Rh": {"Vzz_1e21_V_per_m2": 18.3, "asymmetry": 0.0}, "Pt": {"Vzz_1e21_V_per_m2": 0.25, "asymmetry": 0.0, "Vzz_axis": "along c"}, "Sn": {"Vzz_1e21_V_per_m2": 9.86, "asymmetry": 0.61}}}, "ground_state": {"method": "r²SCAN", "program": "dft", "energy_above_hull_meV_per_atom": 37, "magnetic_order": "none"}, "notes_on_the_results": {"notes": ["At Pt, a coarser mesh of k-points changes the gradient by 14%.", "By Löwdin's projections in the DFT code, Pt's d orbitals hold 8.97 electrons, and dxy + dx²−y² − (dxz + dyz)/2 − dz² is +0.10, with z along the axis of Vzz. These counts move charge from anions to cations, so they compare only between sites with like neighbours, and to about 0.03 electron. A positive imbalance makes Vzz more positive, but uneven p orbitals, which aren't counted, often outweigh it.", "The gradient at Pt is what is left of large parts that cancel.", "At La, Rh and Sn, a coarser mesh of k-points may change the gradient by up to a quarter, or by 0.04 × 10²¹ V/m² where it is small.", "Where the asymmetry is near 1, Vzz's sign and axis say little."]}, "run_times": {"this_property": ["r²SCAN single point with electric field gradients (9 atoms, 2,420 k-points): 3.0 min on 4 vCPUs (Intel Xeon).", "r²SCAN single point with electric field gradients on a coarser k-mesh as a check (9 atoms, 1,215 k-points): 2.2 min on 4 vCPUs (Intel Xeon).", "r²SCAN single point (9 atoms, 588 k-points): 28 s on 4 vCPUs (AMD EPYC).", "Together these used 23 vCPU-minutes."]}}